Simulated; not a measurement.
{"formula": "CdSb2Se4", "space_group": "C2/m", "property": "band gap", "method": {"name": "HSE06, without phonons or spin–orbit coupling, but for the values that name the coupling", "program": "dft", "known_error": "In our tests on 150 semiconductors to which it gave 1 to 4 eV, HSE06 missed the measured gap by 0.3 eV on average, and was up to about 1 eV too narrow in ionic ones."}, "notes": ["HSE06's band edges were sought on its k-mesh, at points where the ground state's bands lie at or near their edges, and where its own levels pointed to a narrower gap. So a place that symmetry doesn't fix is usually taken from those bands, and is only rough.", "The change that spin–orbit coupling makes to the gap is from HSE06 made self-consistent with it.", "Coordinates of k are in the reciprocal axes of the conventional cell."], "values": {"band_gap_eV": 1.0, "gap_type": "indirect", "valence_top_at": "near k = (0.01, 0.14, 0.5)", "conduction_bottom_at": "near k = (0.32, 0, −0.39)", "least_direct_gap_eV": 1.31, "least_direct_gap_at": "near k = (0.26, 0, −0.42)", "band_gap_with_spin_orbit_eV": 0.97, "least_direct_gap_with_spin_orbit_eV": 1.27}, "structure": {"cell": {"a": 13.503, "b": 4.023, "c": 7.439, "beta": 100.31}, "sites": [["Cd", "2a", 0, 0, 0], ["Sb", "4i", 0.2663, 0, 0.7567], ["Se", "4i", 0.1203, 0, 0.3531], ["Se", "4i", 0.374, 0, 0.093]], "relaxed_in": "r²SCAN+rVV10", "starting_structure": "a calculated one from the Alexandria database"}, "ground_state": {"method": "r²SCAN+rVV10", "program": "dft", "energy_above_hull_meV_per_atom": 25, "band_gap_eV": 0.71, "band_gap_with_spin_orbit_eV": 0.68, "magnetic_order": "none"}, "notes_on_the_results": {"notes": ["At their nearest, the two edges' k-points lie 0.29 Å⁻¹ apart."]}, "run_times": {"this_property": ["HSE06 single point with band energies, 2 runs (7 atoms): 8 s (16 k-points, bands at 3 k-points) and 23 s (80 k-points, bands at 10 k-points) on 16 vCPUs.", "HSE06+SOC single point with band energies (7 atoms, 16 k-points, bands at 3 k-points): 37 s on 16 vCPUs (AMD EPYC).", "Together these used 18 vCPU-minutes."]}}